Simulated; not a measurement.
{"step": "RuF5* + H* → RuF4* + HF*", "face": "RuAl(100)", "about": "Part of a network of reactions for the thermal atomic layer deposition of RuAl on itself. The slab was cut from the crystal at rev-vdW-DF2's lattice (a = 2.993 Å), and is 8.8 Å thick, with its lowest 57% of atoms held and Al outermost. In rev-vdW-DF2 it had the lowest surface energy of 8 endings of 5 low-index faces that aren't polar, each in its smallest cell, at chemical potentials midway between those of the film's equilibria with its two neighbouring solids. In rev-vdW-DF2's tests of this slab with Cl, CO and an adatom, a finer k-mesh than the energies' moved an energy of adsorption by up to 0.02 eV (0.9%), a wider cell (where the site was the same) by 0.02 eV (0.9%), and more held layers by 0.02 eV (1.2%), where the percentages are of those energies' mean size.", "method": "Plane-wave PAW DFT in our DFT code. rev-vdW-DF2 made the structures and vibrations, from starts that learned potentials proposed, and r²SCAN+rVV10, optB88-vdW and RPBE are single points on those structures. optB88-vdW is close kin to rev-vdW-DF2, so their agreement shows little. RPBE has no dispersion, so it binds large fragments too weakly, to the slab and to each other. A star marks what is adsorbed. Energies are electronic, with no zero-point energy unless they say so. PET-MAD ran with D3 dispersion. The slab is Al48Ru36, with its lowest 48 atoms held, in a cell of 1.07 nm² by 25 Å, with a dipole correction. Its k-mesh is 2×2 shifted for structures and 3×3 for energies, which are extrapolated from a Gaussian smearing of 0.2 eV. Each energy had a search for lower electronic states. rev-vdW-DF2's also tested for a magnet, and the other methods have spin only where it found one. In a bond or a structure the slab's atoms are marked (s) and the layer's (l), and z is from the slab's highest atom under the layer alone. Atoms count as bonded within 1.22 times the sum of their covalent radii plus 0.1 Å, and hollows of different stacking aren't told apart. Wavenumbers are with the slab held still, so by the reduced mass the stretch of a bond to one of its atoms is too low, by up to about half where that atom is much the lighter. The layer is held still too, so the stretch of a heavy atom's bond to one of its light atoms can be several times too low. The layer's copies are spectators, and whatever the equation names is added to them. Every structure has that same count, which stay whole on the slab but are arranged anew, and its energy is taken against the layer alone, as its own search arranged it, which needn't be the lowest way. What is added can squeeze the spectators into the rest of a small cell, which can cost more than on a wide face at this coverage. Only a metal atom that is added, bare or in a complex, may bond to spectators, and not if one of its ligands is their like. Any other bond to one counts as another species, and so as another step. Whether such a layer would form, or last at a process's temperature, isn't tested here. Each reactant and product is at its lowest found, in a cell of its own with the whole layer. But RuF5* was sought by landing the free molecule, so a lower form may lie behind a barrier. A path may pass through such a form, and the values still count from the given one.", "the_layer_alone_in_rev-vdW-DF2": {"copies_by_their_bonds": {"H to 1 Ru": 9, "H to 1 Al": 7}}, "search": "The learned potential PET-MAD began 36 scans and 80 guesses with the bonds half made, and refined the lowest. DFT tried 1 of its lowest paths, and a lower one may exist. Moves between sites, of the spectators too, are taken to be faster than the step.", "known_errors": ["Against 15 barriers of small molecules on Ru, Rh, Ir and NiAl, derived from measurements (three are those of functionals that match molecular beams, one of them RPBE), the mean absolute error was 0.41 eV (46% of the mean size) in rev-vdW-DF2, 0.50 (55%) in r²SCAN+rVV10, 0.35 (39%) in optB88-vdW and 0.16 (18%) in RPBE. On average rev-vdW-DF2 put the 7 from the gas 0.56 eV (77%) too low, the 5 splittings on the surface 0.29 eV (31%) too low and the 3 recombinations 0.28 eV (22%) too high. In rev-vdW-DF2, 29 differences between them of over 0.2 eV (0.87 on average) were 58% off, and 86% had the right sign. So rev-vdW-DF2 missed our pass mark (0.2 eV and 25%, with differences under 50% off and 85% right in sign). RPBE met it. Trends between faces are barely tested. No measured case had a halogen, a precursor or a large ligand, or was on Mo or a silicide.", "In all 26 whole reactions that were checked against tabulated enthalpies (of metal halides, carbonyls and RuO₄), all four methods put the way from the gaseous precursor to the film too far uphill, by a mean 1.6 to 1.9 eV a molecule (47% to 57% of the mean size). Their spread doesn't show this error, and how it's shared among the steps is unknown.", "That check is of clean faces. Among spectators only two values were checked, water's binding among O on Ru and CO's barrier to burning among O on Rh (with 0.44 of a layer, against the measured 0.5), and the mean absolute error was 0.18 eV (20% of the mean size) in rev-vdW-DF2, 0.33 (37%) in r²SCAN+rVV10, 0.18 (21%) in optB88-vdW and 0.27 (30%) in RPBE. These are too few for a pass.", "A lower arrangement may exist. A fragment that is no step's reactant has seldom had such a start.", "Of 161 random states and tops on covered faces, a search twice as long from another seed found one lower by over 0.1 eV for 29 (18%), by 1.12 eV at most, and only a higher one for 25. It found one for 1 of the 2 that had none.", "In 14 random cases with no spin in the narrower cells, VASP's r²SCAN+rVV10 gave the saddles' heights over their two ends within 0.008 eV of this program's on average (1.0% of their mean size), and 0.04 eV at worst."], "outcome": "On the lowest proposed path DFT couldn't converge this step's saddle, so the barrier is only an estimate, which may be too high or too low. The top is no stationary point: DFT relaxed it with its reacting coordinates held where PET-MAD's path was highest, and with springs on any other bond within the adsorbate that was about to part. ", "in_rev-vdW-DF2": {"apart": {"RuF5*": "Ru to 4 Al and 1 Ru; F to 1 Al (×4)", "H*": "H to 1 Ru"}, "at_the_top": {"bonds_to_the_slab_Å": {"Ru1–Al(s)": [2.59, 2.64, 2.68, 2.78], "Ru1–Ru(s)": [3.09], "F2–Al(s)": [1.76], "F3–Al(s)": [1.76], "F4–Al(s)": [1.93, 2.04], "F5–Al(s)": [1.74], "H7–Ru(s)": [1.77], "H7–Al(s)": [1.99, 1.99]}, "own_bonds_Å": {"Ru1–F2": 2.13, "Ru1–F3": 2.1, "Ru1–F5": 2.27, "Ru1–F6": 1.88}, "bader_charge_e": -3.52, "bader_charges_e": {"Ru1": 0.36, "F2": -0.8, "F3": -0.78, "F4": -0.86, "F5": -0.82, "F6": -0.54, "H7": -0.09}, "work_function_eV": {"the_layer_alone": 5.46, "with_it": 6.67}, "moment_of_the_cell_μB": 1.48, "to_the_nearest_spectators_Å": ["F4–H(l) 2.29", "F5–H(l) 2.33", "F4–H(l) 2.38"], "structure_Å": "Ru1 0.00 0.00 1.60; F2 0.37 -2.10 1.63; F3 -0.41 2.05 1.63; F4 3.26 -0.87 1.27; F5 -2.24 -0.41 1.56; F6 0.02 0.03 3.48; H7 2.74 -1.61 0.29; Ru(s) 0.08 -0.09 -1.49; Al(s) -0.31 1.97 -0.13; Al(s) 2.06 0.24 0.05; Al(s) -1.97 -0.51 -0.15; Al(s) 0.53 -2.12 -0.12; Al(s) 4.71 -1.36 0.11; Ru(s) 2.60 -1.77 -1.47; H(l) 4.40 0.80 0.22; H(l) -3.99 -0.91 0.12; H(l) 5.50 -1.64 1.48"}}, "run_times": ["a search for a fragment's layers with the learned potential PET-MAD (109 atoms): 948 s on 16 vCPUs (AMD EPYC).", "anneals by molecular dynamics, and relaxations with a learned potential, and not DFT (100 atoms): 87 s on one shared H100.", "relaxations with a learned potential, and not DFT (100 atoms): 1 s on one shared H100.", "rev-vdW-DF2 relaxation of a slab in our DFT code, 5 runs (100 atoms): 38 to 157 s each on 16 vCPUs (AMD EPYC, Intel Xeon).", "rev-vdW-DF2 single point on a slab in our DFT code, with a search for lower electronic states, 2 runs (100 atoms): 27 to 173 s each on 16 vCPUs (AMD EPYC, Intel Xeon).", "a search for a fragment's poses with the learned potential PET-MAD (90 atoms): 1,112 s on 16 vCPUs (Intel Xeon).", "a search for a step's saddles with the learned potential PET-MAD, 2 runs (91 to 107 atoms): 2,725 to 4,105 s each on 16 vCPUs (Intel Xeon).", "a search for a fragment's poses among spectators with the learned potential PET-MAD (106 atoms): 894 s on 16 vCPUs (AMD EPYC).", "rev-vdW-DF2 search for a saddle and its ends in our DFT code, with the learned potential PET-MAD choosing the steps (107 atoms): 8,080 s on 16 vCPUs (Intel Xeon).", "r²SCAN+rVV10 single point on a slab in our DFT code, with a search for lower electronic states (100 atoms): 105 s on 16 vCPUs (AMD EPYC).", "optB88-vdW single point on a slab in our DFT code, with a search for lower electronic states (100 atoms): 35 s on 16 vCPUs (AMD EPYC).", "RPBE single point on a slab in our DFT code, with a search for lower electronic states (100 atoms): 28 s on 16 vCPUs (AMD EPYC).", "rev-vdW-DF2 single point on a slab in our DFT code, with a search for lower electronic states (107 atoms): 141 s on 32 vCPUs (AMD EPYC).", "r²SCAN+rVV10 single point on a slab in our DFT code, with a search for lower electronic states (107 atoms): 183 s on 32 vCPUs (AMD EPYC).", "optB88-vdW single point on a slab in our DFT code, with a search for lower electronic states (107 atoms): 115 s on 32 vCPUs (AMD EPYC).", "RPBE single point on a slab in our DFT code, with a search for lower electronic states (107 atoms): 101 s on 32 vCPUs (AMD EPYC).", "rev-vdW-DF2 force constants of an adsorbate by finite differences in our DFT code, 2 runs (107 atoms): 521 to 698 s each on 16 vCPUs (Intel Xeon)."]}